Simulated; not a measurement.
{"property": "hyperfine couplings of a paramagnetic defect, as ESR and ENDOR would see them", "host": "3C-SiC", "formula": "SiC", "defect": "P on a site of Si next to a vacancy of Si", "symbol": "P_Si–v_Si", "charge": -1, "spin_S": "1", "method": "Every coupling is calculated by DFT, and not measured, in the plane-wave PAW program VASP 6.6.1 (a patched build), with the tensors as in Szász, Hornos, Marsman and Gali (Phys. Rev. B 88, 075202). Each is under its method's name: the screened hybrid HSE06; DD-PBE0, an unscreened hybrid with a share of 1/ε∞ = 0.153 of exact exchange (with ε∞ from r²SCAN in our DFT code); the meta-GGA r²SCAN; or the GGA PBEsol. With less exact exchange a trapped carrier tends to spread further. The cell has 216 sites, on r²SCAN's lattice from our DFT code, with the Γ point alone, a cutoff of 400 eV and the PAW files C, P_GW and Si_GW. The starting structure and the spin came from an earlier search over sites, shapes and spins, in r²SCAN and HSE06 in our DFT code. HSE06 relaxed it at that spin, aiming at forces under 0.05 eV/Å. Each method was then made self-consistent at that one structure and spin, from HSE06's orbitals. The contact term includes VASP's perturbative term for the core's polarisation at C, which VASP finds with a GGA's potential in every method. It leaves out the frozen core's polarisation at P and Si. The calculation is scalar-relativistic, with no spin–orbit coupling, and so has no g shift and no orbital term. It has no vibrations either. Nuclear spins, moments and abundances are from EasySpin's table, after Stone (IAEA INDC(NDS)-0658 and 0650).", "lab_check": "For nuclei other than transition-metal guests' own, the method passed its check against 73 measured couplings of 45 centres: HSE06's median error in a coupling's size was 7%, with 65 within 30%. DD-PBE0's was 7%, r²SCAN's 10% and PBEsol's 19%. HSE06's median error in 16 measured quadrupole couplings' sizes was 8%, and 58 of 71 centres had the point group of their source's model. Signs weren't checked, and many of the measured values were read from abstracts or from others' tables. Another 8 measured centres have no finished calculation.", "known_error": "In tests in HSE06 on a few centres, the largest coupling of the atom with the most spin changed by up to 7% in a cell twice as large (5 centres, in SiC, AlN, Si₃N₄ and HfO₂), by up to 3% with a higher cutoff and finer grids (9 centres), and by under 1% when relaxed further (10). In the first two of those tests, weaker couplings changed by up to 11% and 6%. All of those were at the Γ point. For five more centres in smaller cells of InGaZnO₄, In₂O₃ and ZnO, three of them at a mean-value point, the higher cutoff and finer grids changed none by over 4%. In narrower gaps the spin reaches further, and the errors are larger: for Se⁺ in Si, in PBEsol, 512 sites on a mesh changed the nearest Si's coupling by about 20%, and a weaker one by over a factor of two. Each PAW file was tested on a few small radicals or free ions, against all-electron X2C in PySCF in the same functional, with the coupling's operator by our own code. Each isotope below has VASP's error in a for the worst test with s-like spin, and for the worst with pure p or d spin, whose a comes from polarisation alone, where there was such a test. Those errors are percentages of the all-electron HSE06 value, and a positive one lies on the side away from zero. With p or d spin, much of r²SCAN's and PBEsol's difference from HSE06 in a is this error in the core's treatment, so b and the atoms' spins compare the functionals more fairly. The field gradients weren't tested in that way. Quadrupole couplings of B, Zn, Ga, Ge and In may be somewhat off. Searching 61 defects again, with three times the random moves, found a lower state at 7 of their 183 stable charges (4%).", "definitions": "Couplings are for H = S·A·I, with the state's whole spin S, and include the sign of the isotope's magnetic moment. The isotropic part a is the contact term. The axial part b is half of the dipolar principal value of largest size, so an axial tensor has a + 2b along its axis and a − b across it. At g = 2, 28.0 MHz splits a line by 1 mT. Vzz is the electric field gradient's principal value of largest size, and η is |Vxx − Vyy|/|Vzz|. In the methods other than HSE06, b and Vzz are from the principal values whose axes lie nearest to HSE06's. An atom's spin is the net spin, in electrons, of all the space that is nearer to it than to any other atom, so a vacancy's is shared among its neighbours. The parts by angular momentum are those within its PAW sphere, which misses much of a diffuse orbital and can take in some of a neighbour's. Places are in Å from the defect's middle. They and the axes are in the Cartesian frame of the primitive cell below. A small v is a vacancy.", "notes": ["No mesh was run in this host to show the one k-point's error. In most centres in 4H-SiC a mesh moves some shell's coupling by over a tenth in PBEsol, so some here are probably as rough."], "structure_in_HSE06": {"in_words": "One P lies on a 4-fold site of Si, with 4 C at 1.70 to 1.85 Å. A 4-fold site of Si is empty, 3.05 Å from the P.", "atoms_as_element_x_y_z_spin": ["P -1.08 -0.03 1.08 0.00", "C -0.15 -1.10 0.15 0.01", "C -0.06 1.07 2.15 0.00", "C -2.15 1.07 0.06 0.00", "C -2.19 -1.02 2.19 0.00", "C 2.27 -1.13 -2.27 0.52", "C -0.08 1.21 -2.27 0.55", "C 2.27 1.21 0.08 0.55"]}, "spin_on_all_atoms_by_element": {"HSE06": {"C": 1.92, "P": 0.0, "Si": 0.08}, "DD-PBE0": {"C": 1.9, "P": 0.0, "Si": 0.1}, "r²SCAN": {"C": 1.94, "P": 0.0, "Si": 0.06}, "PBEsol": {"C": 1.86, "P": 0.0, "Si": 0.14}}, "isotopes": {"³¹P": {"I": "1/2", "γ/2π_MHz/T": 17.251, "natural_abundance_percent": 100.0, "tests_on_radicals": {"with s-like spin": {"all_electron_a_in_HSE06_MHz": 1159, "VASP's_error_percent": {"HSE06": 2, "r²SCAN": -4, "PBEsol": 3}}, "with pure p spin": {"all_electron_a_in_HSE06_MHz": 131, "VASP's_error_percent": {"HSE06": 14, "r²SCAN": -21, "PBEsol": 31}}, "VASP's_error_in_b_in_HSE06_percent": -1}}, "¹³C": {"I": "1/2", "γ/2π_MHz/T": 10.708, "natural_abundance_percent": 1.07, "tests_on_radicals": {"with s-like spin": {"all_electron_a_in_HSE06_MHz": 288, "VASP's_error_percent": {"HSE06": 1, "r²SCAN": 9, "PBEsol": 5}}, "with pure p spin": {"all_electron_a_in_HSE06_MHz": 83.2, "VASP's_error_percent": {"HSE06": 5, "r²SCAN": 40, "PBEsol": 19}}, "VASP's_error_in_b_in_HSE06_percent": 3}}, "²⁹Si": {"I": "1/2", "γ/2π_MHz/T": -8.465, "natural_abundance_percent": 4.6832, "tests_on_radicals": {"with s-like spin": {"all_electron_a_in_HSE06_MHz": -416, "VASP's_error_percent": {"HSE06": 1, "r²SCAN": -5, "PBEsol": 2}}, "with pure p spin": {"all_electron_a_in_HSE06_MHz": -145, "VASP's_error_percent": {"HSE06": 3, "r²SCAN": -15, "PBEsol": 8}}, "VASP's_error_in_b_in_HSE06_percent": -1}}}, "about_the_shells": "No symmetry was imposed on the runs. The approximate point group has those of the crystal's operations that keep the nearby atoms within 0.07 Å (0.2 Å in a flexible network, if its bonds match), and the main spins and their couplings within 15%, in HSE06 or on a mesh if one was run. Spins and tensors are averaged over it, since the supercell and its k-point often have less symmetry than the defect. Where they split like nuclei by more than that, the group found is too low. A shell is the nuclei of one element that lie about as far from the defect's middle and whose principal values match within about 5% of the largest, by symmetry or by chance. Its values are their mean, and its place, neighbours and axis are those of one of them. Only the defect's own atoms, those with the most spin and the most strongly coupled are given, and none that lies nearly as close to the defect's image in the next cell. The values are for one frozen structure, whose spin can be gathered on fewer atoms than ESR finds. A real centre that hops or tunnels between like distortions shows their average, and one on another of the host's sites may differ.", "approximate_point_group": "Cs", "shells": [{"nucleus": "³¹P", "count": 1, "role": "the defect's own", "place_Å": "-1.08 -0.03 1.08", "from_the_nearest_atom_with_the_most_spin_Å": 3.71, "neighbours": "4 C at 1.70 to 1.85 Å", "spin_on_each_atom": {"HSE06": -0.001, "DD-PBE0": -0.001, "r²SCAN": -0.002, "PBEsol": -0.002}, "isotropic_a_MHz": {"DD-PBE0": 0.48, "r²SCAN": 0.17}, "axial_b_MHz": {"HSE06": 0.55, "DD-PBE0": 0.55, "r²SCAN": 0.57, "PBEsol": 0.54}, "principal_values_in_HSE06_MHz": [1.39, -0.5, -0.03], "axis_of_b_in_HSE06": "0.71 0.02 -0.71"}, {"nucleus": "¹³C", "count": 2, "role": "the one with the most spin in HSE06", "place_Å": "2.27 1.21 0.08", "neighbours": "3 Si at 1.82 to 1.83 Å", "spin_on_each_atom": {"HSE06": 0.546, "DD-PBE0": 0.53, "r²SCAN": 0.543, "PBEsol": 0.492}, "spin_in_its_sphere_in_HSE06": {"s": 0.028, "p": 0.275}, "isotropic_a_MHz": {"DD-PBE0": 61.7, "r²SCAN": 82.7}, "core's_part_of_a_in_HSE06_MHz": -27.1, "axial_b_MHz": {"HSE06": 23.8, "DD-PBE0": 23.2, "r²SCAN": 24.5, "PBEsol": 21.0}, "principal_values_in_HSE06_MHz": [115, 43.5, 42.8], "axis_of_b_in_HSE06": "0.55 0.57 0.61"}, {"nucleus": "¹³C", "count": 1, "place_Å": "2.27 -1.13 -2.27", "from_the_nearest_atom_with_the_most_spin_Å": 3.32, "neighbours": "3 Si at 1.82 to 1.83 Å", "spin_on_each_atom": {"HSE06": 0.516, "DD-PBE0": 0.503, "r²SCAN": 0.512, "PBEsol": 0.47}, "spin_in_its_sphere_in_HSE06": {"s": 0.027, "p": 0.259}, "isotropic_a_MHz": {"DD-PBE0": 60.2, "r²SCAN": 79.6}, "core's_part_of_a_in_HSE06_MHz": -25.5, "axial_b_MHz": {"HSE06": 22.5, "DD-PBE0": 22.0, "r²SCAN": 23.0, "PBEsol": 19.9}, "principal_values_in_HSE06_MHz": [110, 43.2, 42.4], "axis_of_b_in_HSE06": "-0.56 0.62 0.56"}, {"nucleus": "²⁹Si", "count": 2, "place_Å": "3.25 2.20 -1.09", "from_the_nearest_atom_with_the_most_spin_Å": 1.82, "neighbours": "4 C at 1.82 to 1.91 Å", "spin_on_each_atom": {"HSE06": 0.002, "DD-PBE0": 0.004, "r²SCAN": 0.001, "PBEsol": 0.008}, "spin_in_its_sphere_in_HSE06": {"s": -0.003, "p": -0.006, "d": 0.007}, "isotropic_a_MHz": {"DD-PBE0": 12.0, "r²SCAN": 12.8}, "axial_b_MHz": {"HSE06": 0.13, "DD-PBE0": 0.1, "r²SCAN": 0.11, "PBEsol": 0.01}, "principal_values_in_HSE06_MHz": [13.4, 13.1, 13.0], "axis_of_b_in_HSE06": "0.66 0.72 0.19"}, {"nucleus": "²⁹Si", "count": 2, "place_Å": "1.08 2.18 1.06", "from_the_nearest_atom_with_the_most_spin_Å": 1.82, "neighbours": "4 C at 1.82 to 1.92 Å", "spin_on_each_atom": {"HSE06": 0.01, "DD-PBE0": 0.011, "r²SCAN": 0.007, "PBEsol": 0.014}, "spin_in_its_sphere_in_HSE06": {"s": -0.003, "p": -0.005, "d": 0.01}, "isotropic_a_MHz": {"DD-PBE0": 11.2, "r²SCAN": 11.9}, "axial_b_MHz": {"HSE06": -0.46, "DD-PBE0": -0.46, "r²SCAN": -0.43, "PBEsol": -0.41}, "principal_values_in_HSE06_MHz": [12.5, 11.5]}, {"nucleus": "²⁹Si", "count": 1, "place_Å": "3.25 0.03 -3.25", "from_the_nearest_atom_with_the_most_spin_Å": 3.67, "neighbours": "4 C at 1.82 to 1.91 Å", "spin_on_each_atom": {"HSE06": 0.002, "DD-PBE0": 0.004, "r²SCAN": 0.001, "PBEsol": 0.009}, "spin_in_its_sphere_in_HSE06": {"s": -0.003, "p": -0.006, "d": 0.007}, "isotropic_a_MHz": {"DD-PBE0": 11.6, "r²SCAN": 12.2}, "axial_b_MHz": {"HSE06": 0.11, "DD-PBE0": 0.08, "r²SCAN": 0.1, "PBEsol": 0.02}, "principal_values_in_HSE06_MHz": [12.9, 12.6, 12.6], "axis_of_b_in_HSE06": "0.70 -0.17 -0.70"}, {"nucleus": "²⁹Si", "count": 2, "place_Å": "3.25 0.02 1.08", "from_the_nearest_atom_with_the_most_spin_Å": 1.83, "neighbours": "4 C at 1.83 to 1.91 Å", "spin_on_each_atom": {"HSE06": 0.009, "DD-PBE0": 0.01, "r²SCAN": 0.006, "PBEsol": 0.013}, "spin_in_its_sphere_in_HSE06": {"s": -0.003, "p": -0.005, "d": 0.009}, "isotropic_a_MHz": {"DD-PBE0": 10.5, "r²SCAN": 11.3}, "axial_b_MHz": {"HSE06": -0.39, "DD-PBE0": -0.4, "r²SCAN": -0.38, "PBEsol": -0.37}}, {"nucleus": "²⁹Si", "count": 2, "place_Å": "3.24 -2.13 -1.08", "from_the_nearest_atom_with_the_most_spin_Å": 3.66, "neighbours": "4 C at 1.83 to 1.91 Å", "spin_on_each_atom": {"HSE06": 0.009, "DD-PBE0": 0.01, "r²SCAN": 0.007, "PBEsol": 0.014}, "spin_in_its_sphere_in_HSE06": {"s": -0.002, "p": -0.005, "d": 0.009}, "isotropic_a_MHz": {"DD-PBE0": 9.86, "r²SCAN": 10.4, "PBEsol": 8.0}, "axial_b_MHz": {"HSE06": -0.44, "DD-PBE0": -0.44, "r²SCAN": -0.43, "PBEsol": -0.42}, "principal_values_in_HSE06_MHz": [11.0, 10.1]}], "zero_field_splitting": {"about": "It's for H = D(Sz² − S(S+1)/3) + E(Sx² − Sy²), and has only the electrons' magnetic dipole interaction, in one spin-polarised determinant. That leaves out spin–orbit coupling, which matters beside heavier atoms, or where two spins share one atom or a diatomic. It isn't corrected for spin contamination, which can change it by tens of per cent. A D or an E under about 150 MHz can be wholly the supercell's, and where E is near D/3, D's sign means little. Unless symmetry makes it zero, a small E beside a large D is rough, and is given only as a bound. It missed its check against 8 measured centres in diamond, SiC and h-BN: HSE06's median error in D's size was 42%, with 6 too large, and PBEsol's was 23%.", "D_MHz": {"HSE06": 1945, "DD-PBE0": 1852, "r²SCAN": 2040, "PBEsol": 1726}, "size_of_E_MHz": {"HSE06": 60, "DD-PBE0": 53, "r²SCAN": 73, "PBEsol": 43}, "axis_in_HSE06": "0.59 0.56 -0.59"}, "agreement_between_methods": {"about": "Each is against HSE06. The overlap is 1 − Σ|s − s′|/Σ(|s| + |s′|) over all atoms, and is 1 where their spins are the same. The counts and the mean are over the shells above that have a principal value of 5 MHz or more in HSE06, and the mean is of the changes' sizes, in the principal value whose axis lies nearest to that of HSE06's largest.", "DD-PBE0": {"overlap_of_the_atoms'_spins": 0.98, "shells_with_the_same_sign_of_a": "7 of 7", "same_strongest_shell": true, "mean_change_in_the_largest_principal_value_percent": 8}, "r²SCAN": {"overlap_of_the_atoms'_spins": 0.98, "shells_with_the_same_sign_of_a": "7 of 7", "same_strongest_shell": true, "mean_change_in_the_largest_principal_value_percent": 7}, "PBEsol": {"overlap_of_the_atoms'_spins": 0.92, "shells_with_the_same_sign_of_a": "7 of 7", "same_strongest_shell": true, "mean_change_in_the_largest_principal_value_percent": 24}}, "host_crystal": {"space_group": "F-43m", "primitive_cell_Å": ["2.1783 -2.1783 0.0000", "-2.1783 0.0000 -2.1783", "2.1783 2.1783 0.0000"], "supercell_matrix": [[-3, 0, 3], [-3, 0, -3], [-3, -6, -3]], "nearest_image_Å": 13.1}, "run_times": ["a rough start in PBEsol or PBEsol+U, an HSE06 relaxation, and the couplings in HSE06 and then in the three other methods, in VASP (215 atoms): 8,886 s on 16 vCPUs (AMD EPYC)."]}